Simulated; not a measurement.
{"formula": "YScAl3Si2", "space_group": "Cm", "property": "plasma frequency and Fermi velocity", "method": {"name": "r²SCAN", "program": "The DFT code and BoltzTraP2 26.3.1", "known_error": "In our tests on 28 metals, its plasma frequencies missed the measured ones by 13% in the median and were mostly too high, most of all in the magnets Fe and FeSn, at 1.7 and 2.6 times the measured."}, "notes": ["BoltzTraP2 interpolated the bands from 432 irreducible k-points. The sums over the Fermi surface are at 300 K, without spin–orbit coupling. The plasma frequency is Drude's, unscreened. All electrons are taken to have one mean free path λ, which isn't calculated. Correlations that make electrons heavier are left out."], "values": {"plasma_frequency_eV": 4.27, "rms_fermi_velocity_1e5_m_per_s": 6.64, "resistivity_times_mean_free_path_1e-16_ohm_m2": 19.0, "lowest_plasma_frequency_eV": 3.9, "highest_plasma_frequency_eV": 4.59, "resistivity_times_mean_free_path_along_best_axis_1e-16_ohm_m2": 17.2, "resistivity_times_mean_free_path_along_worst_axis_1e-16_ohm_m2": 21.2}, "structure": {"cell": {"a": 9.917, "b": 3.976, "c": 6.495, "beta": 100.15}, "sites": [["Y", "2a", 0, 0, 0], ["Sc", "2a", 0.2373, 0, 0.6431], ["Al", "2a", 0.3129, 0, 0.1958], ["Al", "2a", 0.6237, 0, 0.3286], ["Al", "2a", 0.9238, 0, 0.4613], ["Si", "2a", 0.5251, 0, 0.68], ["Si", "2a", 0.7131, 0, 0.9572]], "relaxed_in": "r²SCAN", "starting_structure": "a calculated one from the Open Quantum Materials Database"}, "ground_state": {"method": "r²SCAN", "program": "dft", "energy_above_hull_meV_per_atom": 17, "magnetic_order": "none"}, "notes_on_the_results": {"notes": ["The plasma frequency is 4.59 eV along [101], 4.30 along b and 3.90 at 24° from [10−1], with a root mean square of 4.27. On their own k-mesh, these sums have 0.29 states per eV and atom at the Fermi level.", "The resistivity times λ is 17.2 × 10⁻¹⁶ Ω m² at 2° from [101], 18.9 along b and 21.2 at 22° from [10−1], with a harmonic mean of 19.0."]}, "run_times": {"this_property": ["r²SCAN single point with band energies, 3 runs (7 atoms, 360 k-points): from 9 s (bands at 164 k-points) to 12 s (bands at 320 k-points) on 16 vCPUs (AMD EPYC), summing to 30 s.", "BoltzTraP2, band interpolation and Boltzmann transport, 2 runs (7 atoms, 5 bands): 6 s (432 irreducible k-points) and 8 s (164 irreducible k-points) on 4 vCPUs (AMD EPYC).", "Together these used 8.9 vCPU-minutes."]}}